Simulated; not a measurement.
{"formula": "Cu7In3", "space_group": "P-1", "property": "Bader charges", "method": {"name": "r²SCAN, with Bader's analysis of the density", "program": "our DFT code", "known_error": "In our tests on over 100 crystals, our DFT code's and VASP's mean charges of an element differed by 0.01 e in the median, and by about 0.3 e at most, in perchlorates, where our DFT code's match a calculation with all the electrons."}, "notes": ["Sites are numbered by element in the order of the structure's list, and are given only where an element's atoms differ by 0.05 e or more.", "A Bader charge is not an oxidation state: in a salt it's usually smaller, and in an alloy it also counts how the atoms share the space.", "Our own script averages the atoms' charges, and gives any maximum of the density on a bond between two like atoms of a non-metal or metalloid to those atoms.", "Electrons between the atoms, as in an electride, count as an atom's unless the density has a maximum there."], "values": {"mean_charges_e": {"Cu": -0.15, "In": 0.35}, "charges_of_unlike_sites_e": {"Cu1": -0.17, "Cu2": -0.17, "Cu3": -0.13, "Cu4": -0.12, "Cu5": -0.11, "Cu6": -0.16, "Cu7": -0.17, "Cu8": -0.19, "Cu9": -0.13, "Cu10": -0.18, "Cu11": -0.12, "Cu12": -0.11, "Cu13": -0.1, "Cu14": -0.17, "Cu15": -0.22}, "mean_basin_volumes_Å3": {"Cu": 13.1, "In": 17.5}}, "structure": {"cell": {"a": 6.676, "b": 9.061, "c": 10.009, "alpha": 73.49, "beta": 83.04, "gamma": 90.03}, "sites": [["Cu", "1a", 0, 0, 0], ["Cu", "1b", 0, 0, 0.5], ["Cu", "2i", 0.0307, 0.9825, 0.2497], ["Cu", "2i", 0.0698, 0.7661, 0.914], ["Cu", "2i", 0.1408, 0.2394, 0.2868], ["Cu", "2i", 0.1539, 0.5735, 0.7724], ["Cu", "2i", 0.1545, 0.5397, 0.3041], ["Cu", "2i", 0.2284, 0.4505, 0.5641], ["Cu", "2i", 0.2428, 0.8579, 0.6644], ["Cu", "2i", 0.2732, 0.15, 0.585], ["Cu", "2i", 0.3016, 0.1459, 0.063], ["Cu", "2i", 0.3362, -0.0006, 0.8392], ["Cu", "2i", 0.4396, 0.7071, 0.8667], ["Cu", "2i", 0.4583, 0.6903, 0.3482], ["Cu", "2i", 0.4719, 0.4132, 0.8648], ["In", "2i", 0.0773, 0.7185, 0.4828], ["In", "2i", 0.1427, 0.2652, 0.8173], ["In", "2i", 0.2079, 0.4707, 0.0568], ["In", "2i", 0.3252, 0.8371, 0.1044], ["In", "2i", 0.3813, 0.0067, 0.365], ["In", "2i", 0.4792, 0.3625, 0.3781]], "relaxed_in": "r²SCAN", "starting_structure": "a measured one from the Crystallography Open Database"}, "ground_state": {"method": "r²SCAN", "program": "our DFT code", "energy_above_hull_meV_per_atom": 0, "magnetic_order": "none"}, "run_times": {"this_property": ["Our DFT code, r²SCAN single point with Bader charges (40 atoms, 180 k-points): 4.5 min on 16 vCPUs (AMD EPYC)."]}}